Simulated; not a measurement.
{"title": "Selective deposition: a molecule's loss from a full layer of hexyne [3-hexyne] on hydroxylated monoclinic ZrO₂(-111), with 4.5 bridging OH per nm², by H₂O [water]", "notation": "A star marks what is bound to the surface. Where an atom or a bond is called the face's, it may be the layer's.", "scope": "Only a few sorts of loss were searched, and “the by-product” is whatever leaves the layer. No other isomer of what leaves was searched.", "series": [{"series": "Selective deposition: a molecule's loss from a layer of hexyne [3-hexyne] on each surface, by H₂O [water]", "what_changes": "the surface"}, {"series": "Selective deposition: a molecule's loss from a layer of each inhibitor on hydroxylated monoclinic ZrO₂(-111), with 4.5 bridging OH per nm², by H₂O [water]", "what_changes": "the inhibitor"}, {"series": "Selective deposition: a molecule's loss from a layer of hexyne [3-hexyne] on hydroxylated monoclinic ZrO₂(-111), with 4.5 bridging OH per nm², by each co-reactant", "what_changes": "the co-reactant"}], "method": {"slab": "The slab was cut from the bulk crystal, with 3 trilayers, of which the lowest is held. Water was split on it, at places that were sought with the learned potential PET-MAD and ranked in r²SCAN+rVV10. Its back has the same ending, which is held too. It carries a layer of C₆H₁₁ from hexyne, held by C–O and C–Zr bonds, in place of some of the face's H (hexyne + H* → C₆H₁₁*), with 4 in the cell, or 3.0 per nm². Learned potentials proposed that packing, and it's full by our own criterion. For each sort of loss up to three molecules were tried, from the half that the potential finds better held (or the nearest pairs, for a disulfide), and the easiest is given. A weaker one may go sooner, and the last ones later. For this record DFT relaxed all but the 45 held atoms of the slab's 190 (Zr₃₆C₂₄H₅₂O₇₈), in a periodic cell of 11.97 by 12.18 Å at 114° (1.33 nm²) that is 30 Å high.", "dft": "Plane-wave PAW DFT, with a cutoff of 540 eV (around which the plane waves fade out), the Γ point alone, Gaussian smearing of 0.01 eV and a dipole correction. Each gas is one molecule in a box, at the same cutoff. Structures were converged on r²SCAN+rVV10's own forces, to 0.03 eV/Å unless a doubt says otherwise, by our optimiser, in which a learned potential only chooses the next point. Each energy is then a single point with a search for lower electronic states, magnetic ones included. The values in HSE06-D3(BJ), optB88-vdW, rev-vdW-DF2 and ωB97M-V are such single points on r²SCAN+rVV10's structures, and not those methods' own minima or saddles.", "search_for_poses": "The bound state is the lowest unreacted one that the searches for reactions met, so only places near the reacting sites were tried.", "search_for_reactions": "The sorts of reaction were chosen by rule, from the molecule's groups and the face's sites. Each was searched with the potential PET-MAD (PET-MAD-S 1.6, learned from r²SCAN without spin), with D3(BJ) added, from many docked starts at a few sites of each kind, by climbing from half-made bonds and by driving them. DFT followed the likeliest paths of the likeliest sorts, going by their tops and by how firmly their products are held. A product is its own path's, and a lower one may lie at another site. A saddle has a negative curvature in DFT, and was followed down on both sides. No barrier was searched for between the gas, the bound state and a path's own start. A lower path, or another reaction altogether, may exist.", "warnings": "The optimiser's points go through the program's interface for dynamics, which can warn of a trajectory's energy whenever the search jumps to an unrelated structure. A real change of electronic state at a given structure shows against its single point, and is then listed as a doubt.", "states": "All of these are r²SCAN+rVV10's, unless a key names another method. An atom's number is its place in the cell, and a bonded neighbour is any atom within about 1.3 times the sum of the covalent radii, which at a saddle can be a mere contact. Energies count from the surface before the step, with any arriving gas far away. An imaginary wavenumber is from DFT's curvature along a direction that the optimiser's model gave, so its size is a lower limit. A slab's gap and edges are those of the whole thin slab at its k-points, surface states and underside included, so they aren't the material's own. Where a molecule has no bound empty level, its LUMO is a state of its box. The dipole is the whole cell's, and is positive where its positive end is on top. Lists of vibrations hold the other atoms still, and so can give a smaller imaginary one. Positions are those of the molecule and the atoms that hold it, with the vacuum along +z."}, "known_errors": ["This method's transition states missed our check against measurements: r²SCAN+rVV10 put 18 of 19, mostly of small molecules on silicon and metals, lower against the gas than experiments do, and was off by 0.38 eV on average (76% of their mean size, or 3.7 decades in a rate at 250 °C), and rev-vdW-DF2 by 0.30 eV (59%). A second check judged r²SCAN+rVV10's mean errors by pass marks that we fixed beforehand. Its measurements are mostly of small molecules, and its desorptions mostly of weakly bound ones, near 200 K. The 55 free-energy barriers to desorption from metals were 22% off, mostly too high, which passes, but is no better than guessing one value for all (rev-vdW-DF2 was 30% off, mostly too low, and misses). Without Au and Ag r²SCAN+rVV10's error is 32%, which would miss. The 31 on bare oxides and graphite were 18% off, which passes (rev-vdW-DF2 was 29% off, and misses). The 20 prefactors of desorption were 1.5 decades off, mostly too high, which only just passes, but is no better than guessing one value for all. The 16 free-energy barriers to a first reaction on metals were 26% off, mostly too low, which misses (rev-vdW-DF2 was 26% off, mostly too low, and misses). The 14 free-energy barriers to a layer's decomposition on metals were 51% off, mostly too high, which misses, and is no better than guessing one value for all (rev-vdW-DF2 was 50% off, and misses). The worst was four times too high, in a perfect layer that left its fragments no free site, and 3 more layers gave no value. The 10 chances that a precursor reacts at a collision were 4.2 decades off, too high in 8, which misses, and is no better than guessing one value for all (rev-vdW-DF2 was 4.0 decades off, too high in 8, and misses). About half of those references are our estimates from the dose that saturates a face, whereas the calculation is for its best site. The 12 chances that H₂ or CH₄ reacts at a collision with a metal were 1.6 decades off, too high in 12, which passes (rev-vdW-DF2 was 1.0 decades off, too high in 10, and passes). The 43 full layers' densities were 27% off, which misses. On metals the outcome was right for 42 of 43 molecules that react on heating, and 18 of 27 that leave whole, which misses. Another 5 of its slowest cases hadn't ended. No rate was checked for a precursor of Mo, Ru or Hf, on a native oxide, or for any precursor on a layer.", "Outside the rates, energies are electronic ones, extrapolated to no smearing, with no zero-point, thermal or entropy terms and no spin–orbit coupling. They hold for this slab and coverage, and the slab's size wasn't varied for this case.", "The layer is one small, perfect patch, and its neighbours' rearranging adds noise to every energy. A molecule beside a gap, a step or an earlier loss may go much sooner. One that has made further bonds to the face or to its neighbours, which this layer leaves out, may go much later.", "These are calculated steps on ideal slabs, and no forecast of whether or where a film grows, even where the methods agree. A rule that we built on such steps called 22 of 50 published cases of selective deposition rightly (44%), where always saying “no selectivity” gets 25."], "doubts": ["The C₆H₁₂O that leaves is the enol. The ketone wasn't searched, and may leave sooner."], "binding": {"value": {"quantity": "adsorption energy, which is negative where it binds. With its sign turned it's the barrier to desorption, if none lies in the way of adsorption", "eV": {"r²SCAN+rVV10": -1.25, "HSE06-D3(BJ)": -1.19, "optB88-vdW": -1.18, "rev-vdW-DF2": -1.11, "ωB97M-V": -1.23}, "agreement": "The slab's 5 methods with dispersion agree on the sign, and span 0.14 eV, or 11% of r²SCAN+rVV10's value."}, "held_by": "1 bond between its O and the face's Zr and 2 hydrogen bonds between its H and the face's O", "shortest_distances_Å": {"its O to the face's Zr": 2.32, "its H to the face's O": 1.66}, "its_most_stretched_bond": "O–H, by 4%", "states": {"the surface alone": {"bonded_neighbours_Å": {"Zr100": "O79 1.98, O107 2.06, O94 2.07, O113 2.14, O109 2.20, O89 2.28", "O118": "C127 1.33, Zr98 2.17"}, "bader_charges_e": {"Zr100": 2.63, "O118": -1.28}, "gap_eV": {"r²SCAN+rVV10": 3.04, "HSE06-D3(BJ)": 3.9}, "band_edges_from_the_vacuum_eV": {"r²SCAN+rVV10": {"highest_filled": -4.81, "lowest_empty": -1.77}, "HSE06-D3(BJ)": {"highest_filled": -5.29, "lowest_empty": -1.39}}, "dipole_e_Å": 0.24}, "the free molecule": {"bonded_neighbours_Å": {"O191": "H192 0.96, H193 0.96", "H193": "O191 0.96"}, "bader_charges_e": {"O191": -1.13, "H193": 0.57}, "homo_lumo_gap_eV": {"r²SCAN+rVV10": 7.22, "HSE06-D3(BJ)": 7.97}}, "the bound molecule": {"bonded_neighbours_Å": {"Zr100": "O79 2.05, O94 2.10, O107 2.10, O113 2.14, O109 2.22, O89 2.28, O191 2.32", "O118": "C127 1.34, Zr98 2.18", "O191": "H192 0.97, H193 1.00, Zr100 2.32", "H193": "O191 1.00"}, "bader_charges_e": {"Zr100": 2.68, "O118": -1.29, "O191": -1.25, "H193": 0.64, "sum over the atoms from the gas": 0.0}, "gap_eV": {"r²SCAN+rVV10": 3.05, "HSE06-D3(BJ)": 3.91}, "dipole_e_Å": 0.21}}, "vibrations": {"method": "r²SCAN+rVV10, harmonic, with imaginary wavenumbers written as negative", "moving_atoms": "H3O3", "zero_point_energy_less_the_reactants_eV": 0.12, "wavenumbers_per_cm": [3627, 3478, 3138, 1636, 992, 861, 838, 764, 662, 463, 443, 412, 390, 347, 312, 250, 243, 172]}, "positions_Å": "O79 -6.80 10.28 12.45; O89 -8.86 11.16 13.71; O94 -4.77 11.32 14.03; Zr98 -3.58 9.49 14.24; Zr100 -6.75 10.74 14.45; O107 -7.18 12.77 14.82; O109 -5.50 8.92 14.68; O113 -8.00 9.14 15.13; O118 -3.36 10.56 16.13; C127 -2.55 10.18 17.14; O191 -5.91 11.10 16.59; H192 -5.87 12.07 16.58; H193 -4.95 10.84 16.54"}, "reactions": [{"sort": "the group's replacement by the co-reactant", "equation": "C₆H₁₁O* + H₂O → C₆H₁₂O + OH*", "reacting_bonds": {"where_the_path's_search_began": "at a Zr atom bonded to seven O, for the second molecule that was tried", "bonds_to_form": ["H192–O118", "O191–Zr98"], "bonds_to_break": ["O191–H192"], "bonds_free_to_break_or_stay": ["C126–Zr105", "O118–Zr98"]}, "outcome": "Two saddles were found on the path. The product has a lower form, which a learned potential found and DFT relaxed, and the way to it wasn't calculated.", "values": [{"quantity": "barrier, from the bound molecule to the highest saddle", "eV": {"r²SCAN+rVV10": 1.52, "HSE06-D3(BJ)": 1.59, "optB88-vdW": 1.5, "rev-vdW-DF2": 1.47, "ωB97M-V": 1.57}, "agreement": "The slab's 5 methods with dispersion span 0.12 eV, or 8% of r²SCAN+rVV10's value."}, {"quantity": "energy of the highest saddle, from the reactants apart", "eV": {"r²SCAN+rVV10": 0.27, "HSE06-D3(BJ)": 0.4, "optB88-vdW": 0.32, "rev-vdW-DF2": 0.37, "ωB97M-V": 0.34}, "agreement": "The slab's 5 methods with dispersion agree on the sign, and span 0.13 eV, or 48% of r²SCAN+rVV10's value."}, {"quantity": "reaction energy with all the products on the surface, from the reactants apart", "eV": {"r²SCAN+rVV10": -0.23, "HSE06-D3(BJ)": -0.21, "optB88-vdW": -0.28, "rev-vdW-DF2": -0.23, "ωB97M-V": -0.21}, "agreement": "The slab's 5 methods with dispersion agree on the sign, and span 0.07 eV, or 30% of r²SCAN+rVV10's value."}, {"quantity": "reaction energy with the by-product in the gas, from the reactants apart", "eV": {"r²SCAN+rVV10": 0.74, "HSE06-D3(BJ)": 0.77, "optB88-vdW": 0.84, "rev-vdW-DF2": 0.6, "ωB97M-V": 0.92}, "agreement": "The slab's 5 methods with dispersion agree on the sign, and span 0.32 eV, or 43% of r²SCAN+rVV10's value."}, {"quantity": "the same, with the product in its settled form", "eV": {"r²SCAN+rVV10": 0.54, "HSE06-D3(BJ)": 0.62, "optB88-vdW": 0.67, "rev-vdW-DF2": 0.42, "ωB97M-V": 0.71}, "agreement": "The slab's 5 methods with dispersion agree on the sign, and span 0.29 eV, or 54% of r²SCAN+rVV10's value."}, {"quantity": "desorption energy of the by-product, which includes the surface's relaxation afterwards, with no barrier searched for", "eV": {"r²SCAN+rVV10": 0.97, "HSE06-D3(BJ)": 0.98, "optB88-vdW": 1.11, "rev-vdW-DF2": 0.83, "ωB97M-V": 1.13}, "agreement": "The slab's 5 methods with dispersion agree on the sign, and span 0.30 eV, or 31% of r²SCAN+rVV10's value."}], "notes": ["Where two minima follow each other on the path, the saddle between them wasn't located. They can differ in conformation or in bonding."], "states": [{"state": "the path's start", "is": "a minimum", "energy_eV": -0.94, "lengths_Å": {"H192–O118": 1.67, "O191–Zr98": 3.67, "O191–H192": 1.0, "C126–Zr105": 2.8, "O118–Zr98": 2.2}, "other_bonds_since_the_reactants": "Zr100–O191 formed"}, {"state": "saddle 1", "is": "a saddle", "energy_eV": 0.27, "lengths_Å": {"H192–O118": 1.6, "O191–Zr98": 2.66, "O191–H192": 0.99, "C126–Zr105": 2.77, "O118–Zr98": 2.66}, "angles_deg": {"O191–H192–O118": 149, "Zr98–O118–H192": 72, "H192–O191–Zr98": 79, "O118–Zr98–O191": 56}, "imaginary_wavenumber_per_cm": 87, "bonded_neighbours_Å": {"Zr98": "8 O at 2.09 to 2.66", "Zr105": "O84 2.11, O110 2.12, O85 2.18, O115 2.22, O112 2.22, O108 2.29, O118 2.37, C127 2.71, C126 2.77", "O118": "C127 1.34, Zr105 2.37, Zr98 2.66", "C126": "H123 1.09, C127 1.36, C125 1.50, Zr105 2.77", "O191": "H193 0.96, H192 0.99, Zr98 2.66", "H192": "O191 0.99"}, "bader_charges_e": {"Zr98": 2.68, "Zr105": 2.67, "O118": -1.27, "C126": -0.14, "O191": -1.24, "H192": 0.64}, "gap_eV": {"r²SCAN+rVV10": 2.93, "HSE06-D3(BJ)": 3.8}, "dipole_e_Å": 0.35}, {"state": "intermediate 1", "is": "a minimum", "energy_eV": -0.65, "lengths_Å": {"H192–O118": 1.65, "O191–Zr98": 2.33, "O191–H192": 1.01, "C126–Zr105": 3.82, "O118–Zr98": 3.83}, "other_bonds_since_the_reactants": "Zr105–O118 formed"}, {"state": "intermediate 2", "is": "a minimum", "energy_eV": -0.82, "lengths_Å": {"H192–O118": 1.54, "O191–Zr98": 2.29, "O191–H192": 1.02, "C126–Zr105": 3.9, "O118–Zr98": 3.91}, "other_bonds_since_the_reactants": "Zr105–O118 formed"}, {"state": "saddle 2", "is": "a saddle", "energy_eV": -0.15, "lengths_Å": {"H192–O118": 0.97, "O191–Zr98": 2.03, "O191–H192": 2.82, "C126–Zr105": 4.24, "O118–Zr98": 4.16}, "angles_deg": {"O191–H192–O118": 100, "Zr98–O118–H192": 78, "H192–O191–Zr98": 113, "O118–Zr98–O191": 47}, "imaginary_wavenumber_per_cm": 229, "bonded_neighbours_Å": {"Zr98": "O191 2.03, O109 2.09, O88 2.15, O94 2.17, O85 2.18, O108 2.21, O76 2.39", "Zr105": "O84 2.05, O110 2.10, O85 2.17, O115 2.19, O108 2.21, O112 2.23, O118 2.33", "O118": "H192 0.97, C127 1.41, Zr105 2.33", "C126": "H123 1.09, C127 1.33, C125 1.49", "O191": "H193 0.96, Zr98 2.03", "H192": "O118 0.97"}, "bader_charges_e": {"Zr98": 2.67, "Zr105": 2.71, "O118": -1.22, "C126": 0.0, "O191": -1.24, "H192": 0.62}, "gap_eV": {"r²SCAN+rVV10": 3.04, "HSE06-D3(BJ)": 3.92}, "dipole_e_Å": 0.41, "other_bonds_since_the_reactants": "Zr105–O118 formed"}, {"state": "the path's end", "is": "a minimum", "energy_eV": -0.23, "lengths_Å": {"H192–O118": 0.97, "O191–Zr98": 2.01, "O191–H192": 3.69, "C126–Zr105": 4.22, "O118–Zr98": 4.06}, "bonded_neighbours_Å": {"Zr98": "O191 2.01, O109 2.08, O88 2.15, O94 2.18, O85 2.20, O108 2.21, O76 2.40", "Zr105": "O84 2.03, O110 2.11, O85 2.15, O108 2.18, O115 2.19, O112 2.26, O118 2.35", "O118": "H192 0.97, C127 1.40, Zr105 2.35", "C126": "H123 1.09, C127 1.33, C125 1.50", "O191": "H193 0.96, Zr98 2.01", "H192": "O118 0.97"}, "bader_charges_e": {"Zr98": 2.67, "Zr105": 2.7, "O118": -1.22, "C126": -0.01, "O191": -1.23, "H192": 0.63}, "gap_eV": {"r²SCAN+rVV10": 3.02, "HSE06-D3(BJ)": 3.9}, "dipole_e_Å": 0.34, "other_bonds_since_the_reactants": "Zr105–O118 formed"}, {"state": "the surface after the step", "is": "a minimum", "lengths_Å": {"O191–Zr98": 2.01}, "bonded_neighbours_Å": {"Zr98": "O191 2.01, O109 2.08, O88 2.15, O94 2.17, O85 2.19, O108 2.23, O76 2.41", "Zr105": "O84 1.98, O110 2.10, O85 2.13, O108 2.17, O115 2.19, O112 2.21", "O191": "H193 0.96, Zr98 2.01"}, "bader_charges_e": {"Zr98": 2.67, "Zr105": 2.67, "O191": -1.23}, "gap_eV": {"r²SCAN+rVV10": 3.01, "HSE06-D3(BJ)": 3.88}, "band_edges_from_the_vacuum_eV": {"r²SCAN+rVV10": {"highest_filled": -4.93, "lowest_empty": -1.91}, "HSE06-D3(BJ)": {"highest_filled": -5.42, "lowest_empty": -1.54}}, "dipole_e_Å": 0.13}, {"state": "the leaving gas", "is": "a molecule of C₆H₁₂O", "lengths_Å": {"H192–O118": 0.96}, "bonded_neighbours_Å": {"O118": "H192 0.96, C127 1.37", "C126": "H123 1.08, C127 1.34, C125 1.50", "H192": "O118 0.96"}, "bader_charges_e": {"O118": -1.15, "C126": -0.02, "H192": 0.57}, "homo_lumo_gap_eV": {"r²SCAN+rVV10": 5.02, "HSE06-D3(BJ)": 5.32}}, {"state": "the settled product", "bonded_neighbours_Å": {"Zr98": "O109 2.08, O94 2.17, O108 2.18, O88 2.18, O85 2.19, O191 2.20, O76 2.26", "Zr105": "O84 2.09, O85 2.13, O110 2.15, O108 2.19, O112 2.21, O115 2.21, O191 2.35", "O191": "H193 0.96, Zr98 2.20, Zr105 2.35"}, "bader_charges_e": {"Zr98": 2.67, "Zr105": 2.71, "O191": -1.26}, "gap_eV": {"r²SCAN+rVV10": 3.03, "HSE06-D3(BJ)": 3.9}, "dipole_e_Å": 0.19}], "vibrations_at_its_top": {"method": "r²SCAN+rVV10, harmonic, with imaginary wavenumbers written as negative", "moving_atoms": "C6H14O2", "zero_point_energy_less_the_reactants_eV": 0.11, "wavenumbers_per_cm": [3790, 3148, 3116, 3115, 3110, 3098, 3098, 3082, 3041, 3036, 3023, 3018, 3017, 2965, 1646, 1620, 1503, 1495, 1495, 1487, 1485, 1473, 1401, 1394, 1362, 1337, 1298, 1282, 1273, 1241, 1223, 1151, 1093, 1076, 1066, 1051, 992, 946, 901, 836, 818, 784, 771, 764, 688, 562, 553, 510, 471, 433, 332, 326, 291, 264, 249, 239, 205, 196, 154, 146, 125, 115, 95, 83, 56, -86]}, "positions_Å": {"saddle 1": "Zr98 -3.59 9.46 14.32; Zr105 -0.65 10.99 14.85; O118 -2.54 10.91 16.28; H123 -0.65 12.42 17.06; C124 0.73 12.63 19.27; C125 0.34 11.28 18.67; C126 -0.68 11.46 17.58; C127 -1.72 10.64 17.31; C128 -2.02 9.40 18.13; C129 -2.86 9.72 19.37; H130 1.21 13.24 18.51; H131 1.43 12.51 20.10; H132 -0.15 13.16 19.64; H133 -0.05 10.62 19.45; H134 1.24 10.79 18.28; H135 -2.51 8.67 17.48; H136 -1.08 8.94 18.44; H137 -2.30 10.33 20.07; H138 -3.16 8.80 19.88; H139 -3.77 10.28 19.12; O191 -4.76 9.83 16.68; H192 -4.00 10.47 16.75; H193 -4.63 9.19 17.39", "the surface after the step": "O76 -4.00 9.40 12.04; O84 0.48 10.24 13.14; O85 -2.36 11.03 13.48; O88 -3.16 7.49 13.71; O94 -4.75 11.31 14.30; Zr98 -3.59 9.47 14.42; Zr105 -0.57 10.98 14.65; O108 -1.48 9.04 14.98; O109 -5.58 8.88 14.51; O110 0.77 12.60 14.63; O112 -1.67 12.84 15.15; O115 1.10 10.08 15.74; O191 -3.68 9.79 16.40; H193 -2.94 9.47 16.93"}}, {"sort": "the group's removal with the co-reactant", "equation": "C₆H₁₁* + H₂O → C₆H₁₂O + H*", "reacting_bonds": {"where_the_path's_search_began": "with its hydrogen going to an O atom bonded to one C and one Zr, for the second molecule that was tried", "bonds_to_form": ["C127–O191", "H192–O118"], "bonds_to_break": ["O191–H192", "C127–O118"], "bonds_free_to_break_or_stay": ["C126–Zr105"]}, "outcome": "Two saddles were found on the path.", "doubts": ["Some of these results are doubtful; see the notes after them."], "values": [{"quantity": "barrier, from the bound molecule to the highest saddle", "eV": {"r²SCAN+rVV10": 2.74, "HSE06-D3(BJ)": 2.82, "optB88-vdW": 2.67, "rev-vdW-DF2": 2.63, "ωB97M-V": 2.89}, "agreement": "The slab's 5 methods with dispersion span 0.26 eV, or 9% of r²SCAN+rVV10's value."}, {"quantity": "energy of the highest saddle, from the reactants apart", "eV": {"r²SCAN+rVV10": 1.49, "HSE06-D3(BJ)": 1.63, "optB88-vdW": 1.48, "rev-vdW-DF2": 1.52, "ωB97M-V": 1.66}, "agreement": "The slab's 5 methods with dispersion agree on the sign, and span 0.18 eV, or 12% of r²SCAN+rVV10's value."}, {"quantity": "reaction energy with all the products on the surface, from the reactants apart", "eV": {"r²SCAN+rVV10": -0.3, "HSE06-D3(BJ)": -0.21, "optB88-vdW": -0.28, "rev-vdW-DF2": -0.24, "ωB97M-V": -0.24}, "agreement": "The slab's 5 methods with dispersion agree on the sign, and span 0.09 eV, or 30% of r²SCAN+rVV10's value."}, {"quantity": "reaction energy with the by-product in the gas, from the reactants apart", "eV": {"r²SCAN+rVV10": 0.53, "HSE06-D3(BJ)": 0.63, "optB88-vdW": 0.69, "rev-vdW-DF2": 0.45, "ωB97M-V": 0.68}, "agreement": "The slab's 5 methods with dispersion agree on the sign, and span 0.24 eV, or 45% of r²SCAN+rVV10's value."}, {"quantity": "desorption energy of the by-product, which includes the surface's relaxation afterwards, with no barrier searched for", "eV": {"r²SCAN+rVV10": 0.82, "HSE06-D3(BJ)": 0.84, "optB88-vdW": 0.97, "rev-vdW-DF2": 0.69, "ωB97M-V": 0.92}, "agreement": "The slab's 5 methods with dispersion agree on the sign, and span 0.28 eV, or 34% of r²SCAN+rVV10's value."}], "states": [{"state": "saddle 1", "is": "a saddle", "energy_eV": 1.49, "lengths_Å": {"C127–O191": 1.88, "H192–O118": 1.09, "O191–H192": 1.39, "C127–O118": 1.42, "C126–Zr105": 2.54}, "angles_deg": {"H192–O191–C127": 62, "O118–C127–O191": 83, "O191–H192–O118": 127, "C127–O118–H192": 87}, "imaginary_wavenumber_per_cm": 922, "bonded_neighbours_Å": {"Zr105": "O110 2.09, O84 2.13, O85 2.19, O115 2.20, O112 2.20, O108 2.25, C126 2.54", "O118": "H192 1.09, C127 1.42, Zr98 2.21", "C126": "H123 1.09, C127 1.41, C125 1.52, Zr105 2.54", "C127": "C126 1.41, C128 1.50, O118 1.42", "O191": "H193 0.96", "H192": "O118 1.09"}, "bader_charges_e": {"Zr105": 2.64, "O118": -1.24, "C126": -0.24, "C127": 0.58, "O191": -1.08, "H192": 0.64}, "gap_eV": {"r²SCAN+rVV10": 2.86, "HSE06-D3(BJ)": 3.73}, "dipole_e_Å": 0.03}, {"state": "the path's end", "is": "a minimum", "energy_eV": -0.3, "lengths_Å": {"C127–O191": 1.36, "H192–O118": 0.97, "O191–H192": 2.13, "C127–O118": 3.12, "C126–Zr105": 3.48}, "bonded_neighbours_Å": {"Zr105": "O84 2.10, O85 2.14, O110 2.15, O108 2.16, O115 2.21, O112 2.27, O118 2.39", "O118": "H192 0.97, Zr98 2.15, Zr105 2.39", "C126": "H123 1.09, C127 1.34, C125 1.50", "C127": "C126 1.34, C128 1.50, O191 1.36", "O191": "H193 0.99, C127 1.36", "H192": "O118 0.97"}, "bader_charges_e": {"Zr105": 2.7, "O118": -1.28, "C126": -0.07, "C127": 0.51, "O191": -1.22, "H192": 0.57}, "gap_eV": {"r²SCAN+rVV10": 2.89, "HSE06-D3(BJ)": 3.74}, "dipole_e_Å": 0.21}, {"state": "the surface after the step", "is": "a minimum", "lengths_Å": {"H192–O118": 0.96}, "bonded_neighbours_Å": {"Zr105": "O84 2.09, O85 2.13, O110 2.14, O108 2.19, O115 2.21, O112 2.22, O118 2.35", "O118": "H192 0.96, Zr98 2.20, Zr105 2.35", "H192": "O118 0.96"}, "bader_charges_e": {"Zr105": 2.71, "O118": -1.26, "H192": 0.56}, "gap_eV": {"r²SCAN+rVV10": 3.05, "HSE06-D3(BJ)": 3.92}, "band_edges_from_the_vacuum_eV": {"r²SCAN+rVV10": {"highest_filled": -4.87, "lowest_empty": -1.82}, "HSE06-D3(BJ)": {"highest_filled": -5.37, "lowest_empty": -1.45}}, "dipole_e_Å": 0.22, "other_bonds_since_the_reactants": "Zr105–O118 formed"}], "notes_on_the_results": {"doubts": ["The path's start lies 0.93 eV above the adsorbed complex. No path up to it was converged, so a higher saddle may lie there."]}}], "rates": {"about": "Rates are by transition-state theory, from each named method's energies on r²SCAN+rVV10's structures, with a value for each temperature. The spread is the range of the methods' logarithms. rev-vdW-DF2 and optB88-vdW are close kin, so their agreement shows little. Gases are ideal, with their translation, rigid rotation, symmetry number and spin. Calculated vibrations are r²SCAN+rVV10's harmonic ones, of the whole molecule and of the surface's light atoms that it engages. A small imaginary one counts as real, and any under 50 cm⁻¹ is raised to that. Estimated vibrations come from a rule of ours, which turns a gas's rigid motions into soft vibrations and is fitted to calculated ones, so their prefactors are only typical ones. On 919 calculated states, most of them outside that fit, it misses the free energy's thermal part by 12% on average (about 13-fold in a rate at 280 °C), and by far more with bulky ligands, so it's shifted to match a like calculated state where there is one. Every site is taken to cover 0.2 nm², to match the calculated one, to ignore its neighbours and to trap each molecule that strikes it while it's empty. Desorption follows from that by detailed balance. “At once” marks a constant over kT/h, about 10¹³ s⁻¹, where this theory fails and no spread is given. A reaction's rate is how fast an unreacted site is converted for good, if that were its only reaction. A layer's group that leaves as a molecule counts as lost only once it's in the gas. The rate includes the wait for a molecule, so it can't exceed the collisions, and methods that all reach that limit may still differ on the barrier. Tunnelling, other conformers and a weakly bound molecule's free gliding are left out, so the spread isn't the whole error. These are single steps on an ideal face, and not rates of growth.", "celsius": [150, 250, 350, 450], "gas_pressure_Pa": 10, "log10_collisions_with_a_site_per_second": [4.8, 4.7, 4.7, 4.7], "the_whole_molecule": {"vibrations": "calculated", "entropy_of_adsorption_J_per_mol_K_at_250_C_and_1_bar": -160, "desorption": {"log10_prefactor_per_second_at_250_C": 16.9, "arrhenius_activation_energy_eV_at_250_C": {"r²SCAN+rVV10": 1.15, "rev-vdW-DF2": 1.01, "optB88-vdW": 1.08, "HSE06-D3(BJ)": 1.08, "ωB97M-V": 1.13}, "log10_rate_constant_per_second": {"r²SCAN+rVV10": [3.1, 5.8, 7.6, 8.8], "rev-vdW-DF2": [4.9, 7.2, 8.7, 9.8], "optB88-vdW": [4.0, 6.5, 8.1, 9.3], "HSE06-D3(BJ)": [3.9, 6.4, 8.1, 9.3], "ωB97M-V": [3.4, 6.0, 7.7, 9.0], "spread": [1.8, 1.4, 1.1, 1.0]}}, "log10_share_of_sites_taken_if_it_did_not_react": {"r²SCAN+rVV10": [0.0, -1.1, -2.9, -4.1], "rev-vdW-DF2": [-0.4, -2.4, -4.0, -5.2], "optB88-vdW": [-0.1, -1.7, -3.4, -4.6], "HSE06-D3(BJ)": [-0.1, -1.7, -3.4, -4.6], "ωB97M-V": [0.0, -1.3, -3.0, -4.3], "spread": [0.4, 1.3, 1.1, 1.1]}}, "reactions": [{"equation": "C₆H₁₁O* + H₂O → C₆H₁₂O + OH*", "vibrations": "calculated", "over_its_transition_state_from_the_bound_molecule": {"log10_prefactor_per_second_at_250_C": 12.9, "arrhenius_activation_energy_eV_at_250_C": {"r²SCAN+rVV10": 1.53, "rev-vdW-DF2": 1.48, "optB88-vdW": 1.51, "HSE06-D3(BJ)": 1.6, "ωB97M-V": 1.58}, "log10_rate_constant_per_second": {"r²SCAN+rVV10": [-5.3, -1.8, 0.5, 2.2], "rev-vdW-DF2": [-4.7, -1.4, 0.9, 2.6], "optB88-vdW": [-5.0, -1.6, 0.7, 2.4], "HSE06-D3(BJ)": [-6.1, -2.5, 0.0, 1.8], "ωB97M-V": [-5.9, -2.3, 0.2, 1.9], "spread": [1.4, 1.1, 0.9, 0.8]}}, "log10_reverse_rate_constant_per_second": {"r²SCAN+rVV10": [5.3, 6.4, 7.2, 7.7], "rev-vdW-DF2": [4.1, 5.5, 6.4, 7.1], "optB88-vdW": [4.1, 5.5, 6.4, 7.1], "HSE06-D3(BJ)": [3.9, 5.3, 6.2, 6.9], "ωB97M-V": [4.6, 5.9, 6.7, 7.4], "spread": [1.4, 1.1, 1.0, 0.8]}, "desorption_of_its_by_product": {"log10_prefactor_per_second_at_250_C": 18.4, "arrhenius_activation_energy_eV_at_250_C": {"r²SCAN+rVV10": 0.87, "rev-vdW-DF2": 0.73, "optB88-vdW": 1.01, "HSE06-D3(BJ)": 0.88, "ωB97M-V": 1.03}, "log10_rate_constant_per_second": {"r²SCAN+rVV10": [8.0, 10.0, 11.4, 12.3], "rev-vdW-DF2": [9.7, 11.4, 12.5, "at once"], "optB88-vdW": [6.3, 8.6, 10.2, 11.3], "HSE06-D3(BJ)": [7.9, 9.9, 11.2, 12.2], "ωB97M-V": [6.1, 8.5, 10.1, 11.2], "spread": [3.6, 2.9, 2.4, null]}}, "log10_chance_that_a_colliding_molecule_reacts_before_it_leaves": {"r²SCAN+rVV10": [-8.5, -7.6, -7.0, -6.6], "rev-vdW-DF2": [-9.6, -8.5, -7.8, -7.2], "optB88-vdW": [-9.0, -8.1, -7.4, -6.9], "HSE06-D3(BJ)": [-10.0, -8.9, -8.1, -7.5], "ωB97M-V": [-9.3, -8.3, -7.6, -7.0], "spread": [1.5, 1.3, 1.1, 0.9]}, "log10_rate_per_site_per_second_if_it_were_the_only_reaction": {"r²SCAN+rVV10": [-5.3, -2.9, -2.3, -1.9], "rev-vdW-DF2": [-5.1, -3.8, -3.1, -2.6], "optB88-vdW": [-5.1, -3.4, -2.7, -2.2], "HSE06-D3(BJ)": [-6.2, -4.2, -3.4, -2.8], "ωB97M-V": [-5.9, -3.6, -2.9, -2.4], "spread": [1.1, 1.3, 1.1, 0.9]}}, {"equation": "C₆H₁₁* + H₂O → C₆H₁₂O + H*", "vibrations": "calculated and estimated", "over_its_transition_state_from_the_bound_molecule": {"log10_prefactor_per_second_at_250_C": 12.9, "log10_rate_constant_per_second": {"r²SCAN+rVV10": [-19.2, -13.0, -8.9, -5.9], "rev-vdW-DF2": [-17.8, -12.0, -8.0, -5.1], "optB88-vdW": [-18.3, -12.3, -8.3, -5.3], "HSE06-D3(BJ)": [-20.1, -13.8, -9.5, -6.4], "ωB97M-V": [-21.0, -14.5, -10.1, -6.9], "spread": [3.2, 2.5, 2.1, 1.8]}}, "log10_rate_per_site_per_second_if_it_were_the_only_reaction": {"r²SCAN+rVV10": [-19.2, -14.1, -11.7, -10.0], "rev-vdW-DF2": [-18.2, -14.4, -12.0, -10.2], "optB88-vdW": [-18.4, -14.1, -11.7, -10.0], "HSE06-D3(BJ)": [-20.2, -15.5, -12.9, -11.0], "ωB97M-V": [-21.0, -15.8, -13.1, -11.2], "spread": [2.8, 1.7, 1.4, 1.2]}}]}, "notes_on_the_results": {"doubts": ["Every OH bridges two Zr, whereas half of those on the like face of HfO₂ are terminal, so the two differ in their sites as well as their cation."]}, "run_times": ["r²SCAN+rVV10 relaxation, with the learned potential PET-MAD choosing the steps, 10 runs (174 to 193 atoms): 68 to 392 s each on 16 vCPUs (AMD EPYC, Intel Xeon).", "r²SCAN+rVV10 single point, with a search for lower electronic states, 21 runs (174 to 193 atoms): 174 to 694 s each on 16 vCPUs (AMD EPYC, Intel Xeon).", "r²SCAN+rVV10 relaxation of a molecule in the DFT code, with the learned potential PET-MAD choosing the steps, 3 runs (3 to 19 atoms): 14 to 154 s each on 8 vCPUs (AMD EPYC, Intel Xeon).", "r²SCAN+rVV10 single point of a molecule in the DFT code, with a search for lower electronic states, 3 runs (3 to 19 atoms): 15 to 72 s each on 8 vCPUs (AMD EPYC).", "search for the step's paths with the learned potential PET-MAD and D3(BJ), 2 runs (193 atoms): 6,386 to 7,349 s each on 32 vCPUs (AMD EPYC, Intel Xeon).", "r²SCAN+rVV10 search for saddles and their ends in the DFT code, with the learned potential PET-MAD choosing the steps, 2 runs (193 atoms): 2,625 to 4,239 s each on 16 vCPUs (Intel Xeon).", "anneals by molecular dynamics, and relaxations with a learned potential, and not DFT, 2 runs (174 atoms): 22 to 61 s each on one shared H100.", "rev-vdW-DF2 single point, with a search for lower electronic states, 2 runs (174 to 190 atoms): 55 to 66 s each on 16 vCPUs (AMD EPYC).", "optB88-vdW single point, with a search for lower electronic states, 2 runs (174 to 190 atoms): 65 s each on 16 vCPUs (AMD EPYC).", "HSE06-D3(BJ) single point, with a search for lower electronic states, 2 runs (174 to 190 atoms): 459 to 1,671 s each on 16 vCPUs (AMD EPYC, Intel Xeon).", "ωB97M-V single point, with a search for lower electronic states, 2 runs (174 to 190 atoms): 1,604 to 1,796 s each on 16 vCPUs (AMD EPYC).", "rev-vdW-DF2 single point of a molecule in the DFT code, with a search for lower electronic states, 3 runs (3 to 19 atoms): 9 to 74 s each on 8 vCPUs (AMD EPYC, Intel Xeon).", "optB88-vdW single point of a molecule in the DFT code, with a search for lower electronic states, 3 runs (3 to 19 atoms): 16 to 74 s each on 8 vCPUs (AMD EPYC, Intel Xeon).", "HSE06-D3(BJ) single point of a molecule in the DFT code, with a search for lower electronic states, 2 runs (3 to 19 atoms): 10 to 106 s each on 8 vCPUs (AMD EPYC, Intel Xeon).", "ωB97M-V single point of a molecule in the DFT code, with a search for lower electronic states, 2 runs (3 to 19 atoms): 44 to 155 s each on 8 vCPUs (AMD EPYC).", "HSE06-D3(BJ) single point of a molecule in the DFT code, with a search for lower electronic states (19 atoms): 29 s on 16 vCPUs (AMD EPYC).", "ωB97M-V single point of a molecule in the DFT code, with a search for lower electronic states (19 atoms): 81 s on 16 vCPUs (AMD EPYC).", "rev-vdW-DF2 single points on 5 structures in the DFT code, with a search for lower electronic states, 2 runs (193 atoms): 375 to 633 s each on 16 vCPUs (AMD EPYC, Intel Xeon).", "optB88-vdW single points on 5 structures in the DFT code, with a search for lower electronic states, 2 runs (193 atoms): 730 to 734 s each on 16 vCPUs (Intel Xeon).", "HSE06-D3(BJ) single points on 5 structures in the DFT code, with a search for lower electronic states, 2 runs (193 atoms): 2,269 to 3,539 s each on 16 vCPUs (AMD EPYC, Intel Xeon).", "ωB97M-V single points on 5 structures in the DFT code, with a search for lower electronic states, 2 runs (193 atoms): 11,024 to 11,825 s each on 16 vCPUs (AMD EPYC).", "r²SCAN+rVV10 force constants by finite differences in the DFT code, 13 runs (174 to 193 atoms): 456 to 3,080 s each on 16 vCPUs (AMD EPYC, Intel Xeon).", "r²SCAN+rVV10 force constants by finite differences in the DFT code, 2 runs (3 to 19 atoms): 57 to 805 s each on 8 vCPUs (AMD EPYC)."]}